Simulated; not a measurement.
{"formula": "MoFeSn", "space_group": "F-43m", "property": "magnetic ground state among collinear orders", "method": {"name": "r²SCAN", "program": "dft", "known_error": "On insulators without a U in our tests, it told rightly whether a magnet has a net moment or is an antiferromagnet in 124 of 135, missed measured ordered moments by 0.4 μB on average, and gave an order to 9 of 22 that really have none. Its competing phases and elements may have used any of our builds. Put on one zero, their energies agreed within 0.13 meV per atom in nine of ten, but about one magnetic run in fifty ended in another state."}, "notes": ["The values leave out spin–orbit coupling.", "r²SCAN puts the magnetic metals Cr, Fe and Co too low in energy beside many of their compounds, so one that has been made can seem unstable, most of all where that element is among its competing phases.", "In an intermetallic compound, boride, carbide or silicide of a transition metal, the gap in r²SCAN can be too wide as well as too narrow."], "values": {"magnetic_order": "none", "kind_of_order_is_decided_in_this_method": true, "net_moment_μB_per_formula_unit": 0.0}, "structure": {"cell": {"a": 5.844}, "sites": [["Mo", "4a", 0, 0, 0], ["Fe", "4c", 0.25, 0.25, 0.25], ["Sn", "4b", 0.5, 0.5, 0.5]], "relaxed_in": "r²SCAN", "starting_structure": "a calculated one from the Open Quantum Materials Database"}, "ground_state": {"method": "r²SCAN", "program": "dft", "energy_above_hull_meV_per_atom": 228}, "notes_on_the_results": {"notes": ["No lower state came from starting with parallel or opposed spins."]}}